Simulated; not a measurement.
{"material": "BaGe₆ on InAs(001)", "family": "metallic compounds on III–V and II–VI semiconductors", "design": {"semiconductor": "InAs", "face": "(001)", "contact": "BaGe6"}, "name": "BaGe₆ on InAs(001)", "semiconductor": "InAs", "semiconductor_face": "(001)", "contact": "BaGe6", "contact_structure": "relaxed from COD 4341768", "contact_space_group": "Cmcm", "spin": "none, so any magnetic order is left out", "terminating_element": null, "segregated_element": null, "method": "Periodic cells of alternating semiconductor and contact, each with two interfaces and its own orientation of the contact, which takes the strain. The learned potential PET-MAD chose each cell's endings and arrangement. Our DFT code then relaxed all but the semiconductor's middle in r²SCAN (PAW, 480 eV). A barrier joins r²SCAN's Fermi level to the bulk's HSE06 band edges through the electrostatic potential in that middle, with spin–orbit coupling in the valence edge. It and the interface energy are means of the cell's two interfaces. The interface energy is against the bulk semiconductor and the strained contact, whose strain energy is the learned potential's, at the chemical potentials given, which are in the middle of any range that is left free, and against the pure element for any added atoms. That with no reservoir has each cell at the potentials that favour it least, of those that the two crystals allow. A relaxation has settled once its forces are under 0.12 eV/Å and the next step promises under 0.03 eV, or once they are under 0.35 eV/Å and two steps have gained under 0.03 eV.", "check_against_measurements": {"summary": "This method failed its comparison with measurements on such contacts. Against 47 published barriers of cleanly laid contacts on III–V crystals, nearly all pure metals and two on an antimony-covered face, it was 0.30 eV off (root mean square), and 0.19 eV too low on average. The difference between two contacts on one crystal was 0.22 eV off, which is worse than the 0.17 eV of predicting none, though the difference between two semiconductors under one metal did beat that. These compounds, the ordered alloys and interface energies are unchecked. So these values are this method's, and aren't known to be a real contact's.", "properties": {}}, "notes": ["arsenic's chemical potential is against its layers as r²SCAN relaxed them, which lie much further apart than in grey arsenic", "every interface is clean and at 0 K; the search lets the outer 3 to 4 Å of each crystal mix, which for a reactive metal can take up most or all of the contact, as that may be only 11 Å thick", "the search is short and can miss the lowest arrangement, and the barriers have no image lowering or band bending", "the k-mesh is shifted to leave out the zone's centre, so states at a band's very edge aren't sampled; a negative barrier means that the Fermi level lies in the band, and its size is rough", "VASP supplied the band edges' small steps from the k-mesh to the true extrema, and the spin–orbit shift"], "caution": "Some of these results are doubtful; see the notes after them.", "electron_barrier_eV": -0.51, "hole_barrier_eV": 0.75, "hse06_band_gap_eV": 0.25, "interface_energy_J_per_m2": -0.63, "interface_energy_with_no_reservoir_J_per_m2": 0.0, "values_are": "means over the cells", "cells_without_a_result": 0, "barrier_standard_error_eV": 0.41, "barrier_standard_error_is": "from the difference between a cell's two interfaces", "chemical_potentials_against_the_elements_eV": {"In": -0.39, "As": -0.39, "Ba": -0.63, "Ge": -0.1}, "cells": [{"contact_face": "(001)", "contact_strains_percent": [3.3, -6.7], "area_angstrom2": 74.6, "formula": "As32Ba16Ge54In28", "electron_barrier_eV": -0.51, "hole_barrier_eV": 0.75, "interface_energy_J_per_m2": -0.63, "rough_electron_barriers_at_the_semiconductors_upper_and_lower_faces_from_the_field_in_its_middle_eV": [-0.09, -0.92], "k_mesh": [4, 2, 1], "largest_force_eV_per_angstrom": 0.064, "relaxation_settled": true, "thickest_mixed_layer_angstrom": 1.0, "contact_atoms": 70, "contact_atoms_over_3.6_angstrom_from_the_semiconductors": 60, "structure_from_the_learned_potential": {"lattice_angstrom": [[4.319, 4.319, 0.0], [-8.638, 8.638, 0.0], [2.841, -2.585, 47.193]], "species": ["Ge", "Ge", "Ge", "Ge", "Ge", "Ge", "Ge", "Ge", "Ge", "Ba", "Ba", "Ba", "Ba", "Ba", "As", "As", "As", "As", "In", "In", "In", "In", "As", "As", "As", "As", "In", "In", "In", "In", "As", "As", "As", "As", "In", "In", "In", "In", "As", "As", "As", "As", "In", "In", "In", "In", "As", "As", "As", "As", "In", "In", "In", "In", "As", "As", "As", "As", "In", "In", "In", "In", "As", "As", "As", "As", "In", "In", "In", "In", "Ba", "Ba", "As", "As", "As", "As", "Ba", "Ba", "Ba", "Ge", "Ge", "Ge", "Ge", "Ge", "Ge", "Ge", "Ge", "Ge", "Ge", "Ge", "Ge", "Ge", "Ge", "Ge", "Ge", "Ge", "Ge", "Ba", "Ba", "Ba", "Ge", "Ge", "Ge", "Ge", "Ge", "Ge", "Ge", "Ge", "Ge", "Ge", "Ge", "Ge", "Ge", "Ge", "Ge", "Ge", "Ge", "Ge", "Ba", "Ba", "Ba", "Ge", "Ge", "Ge", "Ge", "Ge", "Ge", "Ge", "Ge", "Ge"], "cartesian_positions_angstrom": [[-0.237, 0.146, -15.951], [-4.25, 7.28, -15.85], [-0.056, 5.947, -15.604], [-3.38, 9.594, -15.192], [0.729, 2.431, -15.248], [-3.339, 3.877, -15.186], [-5.281, 11.342, -14.316], [-5.095, 5.46, -14.246], [-0.918, 4.098, -14.133], [-6.476, 8.362, -13.75], [-0.02, 6.505, -11.629], [-0.052, 2.247, -11.41], [-4.236, 6.406, -11.098], [-4.338, 10.776, -11.059], [2.115, 4.369, -10.163], [-6.497, 8.641, -10.146], [-2.144, 4.281, -10.099], [-2.112, 8.598, -10.064], [0.006, 4.347, -8.443], [4.244, 4.4, -8.412], [-4.271, 4.217, -8.382], [-4.262, 8.608, -8.336], [0.005, 2.202, -6.89], [0.003, 6.433, -6.854], [-4.321, 6.424, -6.891], [-4.323, 10.831, -6.919], [-6.478, 6.478, -5.344], [2.16, 2.16, -5.344], [-2.16, 2.16, -5.344], [-2.16, 6.478, -5.344], [-6.478, 8.638, -3.818], [2.16, 4.319, -3.818], [-2.16, 4.319, -3.818], [-2.16, 8.638, -3.818], [-4.319, 4.319, -2.29], [-4.319, 8.638, -2.29], [4.319, 4.319, -2.29], [0.0, 4.319, -2.29], [-4.319, 6.478, -0.764], [-4.319, 10.797, -0.764], [0.0, 2.16, -0.764], [0.0, 6.478, -0.764], [-2.16, 2.16, 0.764], [-2.16, 6.478, 0.764], [-6.478, 6.478, 0.764], [2.16, 2.16, 0.764], [-2.16, 4.319, 2.29], [-2.16, 8.638, 2.29], [-6.478, 8.638, 2.29], [2.16, 4.319, 2.29], [4.319, 4.319, 3.818], [0.0, 4.319, 3.818], [0.0, 8.638, 3.818], [-4.319, 8.638, 3.818], [0.0, 2.16, 5.344], [0.0, 6.478, 5.344], [-4.319, 6.478, 5.344], [-4.319, 10.797, 5.344], [-6.457, 6.393, 6.871], [2.135, 2.241, 6.857], [2.191, 6.462, 6.862], [-2.192, 6.531, 6.88], [-6.492, 8.639, 8.24], [-2.181, 4.33, 8.415], [2.296, 4.36, 8.492], [-2.28, 8.61, 8.563], [0.019, 4.965, 9.728], [-0.005, 7.99, 9.831], [-4.064, 12.178, 9.86], [-4.608, 9.404, 9.875], [-1.701, 1.978, 11.467], [-2.598, 6.659, 11.544], [0.166, 4.348, 12.291], [-5.274, 8.582, 12.345], [-7.735, 8.54, 12.379], [0.065, 8.426, 12.481], [2.374, 2.67, 13.875], [-1.916, 10.321, 14.118], [-1.773, 4.477, 14.788], [-3.048, 7.381, 15.706], [1.49, 5.824, 15.764], [-7.245, 8.797, 15.866], [-0.41, 7.521, 16.682], [-4.715, 8.989, 16.798], [-0.33, 1.806, 16.834], [-3.836, 5.53, 17.283], [-3.734, 11.254, 17.315], [0.69, 4.07, 17.373], [2.828, 3.396, 18.539], [-5.913, 6.276, 18.507], [-1.6, 4.818, 18.407], [-0.512, 1.298, 19.289], [-4.85, 8.463, 19.259], [-0.571, 7.011, 19.158], [-6.608, 10.098, 19.946], [-2.306, 8.642, 19.909], [-2.358, 2.898, 19.862], [0.689, 4.381, 21.129], [-3.593, 11.584, 21.207], [-3.595, 5.829, 21.14], [-6.641, 10.069, 22.481], [-2.286, 8.649, 22.45], [-2.351, 2.899, 22.415], [-0.573, 1.283, 23.069], [-4.815, 8.49, 23.111], [-0.525, 7.044, 23.135], [2.753, 3.381, 23.853], [-5.814, 6.264, 23.849], [-1.557, 4.825, 23.828], [0.569, 4.015, 24.874], [-3.704, 11.203, 24.838], [-3.702, 5.441, 24.915], [-0.446, 1.778, 25.561], [-4.708, 8.983, 25.602], [-0.4, 7.538, 25.635], [1.39, 5.938, 26.296], [-7.285, 8.826, 26.222], [-2.936, 7.386, 26.302], [2.622, 2.975, 27.472], [-1.66, 10.205, 27.564], [-1.63, 4.468, 27.58], [1.452, 5.95, 28.842], [-7.334, 8.766, 28.761], [-2.951, 7.41, 28.848], [-0.34, 1.812, 29.532], [-4.836, 8.958, 29.484], [-0.376, 7.53, 29.528], [0.735, 3.992, 30.237], [-3.884, 11.191, 30.193], [-3.687, 5.433, 30.187]]}, "structure_relaxed_in_r2scan": {"lattice_angstrom": [[4.319, 4.319, 0.0], [-8.638, 8.638, 0.0], [2.876, -2.585, 47.197]], "species": ["Ge", "Ge", "Ge", "Ge", "Ge", "Ge", "Ge", "Ge", "Ge", "Ba", "Ba", "Ba", "Ba", "Ba", "As", "As", "As", "As", "In", "In", "In", "In", "As", "As", "As", "As", "In", "In", "In", "In", "As", "As", "As", "As", "In", "In", "In", "In", "As", "As", "As", "As", "In", "In", "In", "In", "As", "As", "As", "As", "In", "In", "In", "In", "As", "As", "As", "As", "In", "In", "In", "In", "As", "As", "As", "As", "In", "In", "In", "In", "Ba", "Ba", "As", "As", "As", "As", "Ba", "Ba", "Ba", "Ge", "Ge", "Ge", "Ge", "Ge", "Ge", "Ge", "Ge", "Ge", "Ge", "Ge", "Ge", "Ge", "Ge", "Ge", "Ge", "Ge", "Ge", "Ba", "Ba", "Ba", "Ge", "Ge", "Ge", "Ge", "Ge", "Ge", "Ge", "Ge", "Ge", "Ge", "Ge", "Ge", "Ge", "Ge", "Ge", "Ge", "Ge", "Ge", "Ba", "Ba", "Ba", "Ge", "Ge", "Ge", "Ge", "Ge", "Ge", "Ge", "Ge", "Ge"], "cartesian_positions_angstrom": [[-0.247, 0.172, -15.897], [-4.214, 7.274, -15.747], [-0.081, 5.952, -15.606], [-3.361, 9.628, -15.17], [0.751, 2.458, -15.222], [-3.339, 3.888, -15.22], [-5.319, 11.364, -14.282], [-5.114, 5.403, -14.236], [-0.953, 4.1, -14.157], [-6.444, 8.372, -13.712], [-0.041, 6.519, -11.684], [-0.056, 2.265, -11.475], [-4.22, 6.388, -11.129], [-4.334, 10.78, -11.068], [2.126, 4.386, -10.114], [-6.492, 8.646, -10.12], [-2.134, 4.278, -10.058], [-2.114, 8.593, -10.014], [0.016, 4.349, -8.445], [4.263, 4.412, -8.411], [-4.273, 4.213, -8.38], [-4.278, 8.604, -8.333], [0.006, 2.208, -6.879], [0.002, 6.432, -6.845], [-4.321, 6.42, -6.884], [-4.323, 10.835, -6.916], [-6.478, 6.478, -5.344], [2.16, 2.16, -5.344], [-2.16, 2.16, -5.344], [-2.16, 6.478, -5.344], [-6.478, 8.638, -3.818], [2.16, 4.319, -3.818], [-2.16, 4.319, -3.818], [-2.16, 8.638, -3.818], [-4.319, 4.319, -2.29], [-4.319, 8.638, -2.29], [4.319, 4.319, -2.29], [0.0, 4.319, -2.29], [-4.319, 6.478, -0.764], [-4.319, 10.797, -0.764], [0.0, 2.16, -0.764], [0.0, 6.478, -0.764], [-2.16, 2.16, 0.764], [-2.16, 6.478, 0.764], [-6.478, 6.478, 0.764], [2.16, 2.16, 0.764], [-2.16, 4.319, 2.29], [-2.16, 8.638, 2.29], [-6.478, 8.638, 2.29], [2.16, 4.319, 2.29], [4.319, 4.319, 3.818], [0.0, 4.319, 3.818], [0.0, 8.638, 3.818], [-4.319, 8.638, 3.818], [0.0, 2.16, 5.344], [0.0, 6.478, 5.344], [-4.319, 6.478, 5.344], [-4.319, 10.797, 5.344], [-6.452, 6.41, 6.892], [2.132, 2.223, 6.875], [2.192, 6.45, 6.885], [-2.191, 6.531, 6.904], [-6.506, 8.639, 8.267], [-2.164, 4.323, 8.416], [2.298, 4.342, 8.477], [-2.269, 8.622, 8.544], [0.04, 5.004, 9.722], [0.006, 7.955, 9.813], [-4.076, 12.153, 9.891], [-4.601, 9.415, 9.875], [-1.657, 2.01, 11.425], [-2.605, 6.644, 11.488], [0.217, 4.361, 12.289], [-5.241, 8.555, 12.344], [-7.724, 8.592, 12.393], [0.069, 8.424, 12.468], [2.435, 2.676, 13.825], [-1.93, 10.312, 14.074], [-1.774, 4.483, 14.743], [-3.05, 7.412, 15.725], [1.501, 5.839, 15.749], [-7.262, 8.822, 15.836], [-0.44, 7.52, 16.657], [-4.758, 9.002, 16.779], [-0.365, 1.788, 16.818], [-3.865, 5.535, 17.241], [-3.77, 11.268, 17.266], [0.675, 4.057, 17.323], [2.826, 3.379, 18.558], [-5.893, 6.263, 18.517], [-1.563, 4.786, 18.422], [-0.521, 1.296, 19.295], [-4.846, 8.464, 19.258], [-0.552, 7.008, 19.152], [-6.612, 10.079, 19.931], [-2.288, 8.619, 19.894], [-2.358, 2.883, 19.859], [0.707, 4.379, 21.13], [-3.57, 11.58, 21.184], [-3.576, 5.828, 21.146], [-6.623, 10.066, 22.452], [-2.272, 8.641, 22.423], [-2.342, 2.876, 22.407], [-0.559, 1.265, 23.085], [-4.804, 8.495, 23.131], [-0.522, 7.039, 23.156], [2.758, 3.356, 23.835], [-5.82, 6.249, 23.819], [-1.565, 4.796, 23.814], [0.565, 4.019, 24.906], [-3.701, 11.218, 24.868], [-3.713, 5.463, 24.938], [-0.473, 1.765, 25.575], [-4.72, 8.993, 25.62], [-0.421, 7.544, 25.646], [1.361, 5.946, 26.317], [-7.305, 8.842, 26.252], [-2.963, 7.393, 26.324], [2.622, 2.968, 27.508], [-1.685, 10.197, 27.564], [-1.641, 4.461, 27.58], [1.417, 5.993, 28.859], [-7.338, 8.781, 28.778], [-2.967, 7.404, 28.869], [-0.342, 1.824, 29.491], [-4.833, 8.944, 29.489], [-0.423, 7.538, 29.52], [0.72, 4.01, 30.228], [-3.895, 11.203, 30.197], [-3.711, 5.439, 30.226]]}}], "notes_on_the_results": {"notes": ["in cell 1 the two interfaces together are rich in the semiconductor's anions, as the search could choose among a face's endings and add atoms; a real contact with fewer to draw on could have another barrier", "at electron barriers under 0.11 eV the Fermi level is inside r²SCAN's own conduction band, whose electrons may hold the barrier up", "a negative interface energy may mean that the two crystals gain by reacting, or may come from where a free chemical potential was put in its range. The barrier is that of the arrangements found, and another search could give a different one", "the search could add or remove atoms at the chemical potentials given, as if from a reservoir, and the interface energy includes what that gained; had the two crystals been their only source, with pure elements left over, the same cells would give 0.00 J/m², or less if those elements reacted in turn"]}, "run_times": ["structure search with the learned potential PET-MAD (130 atoms): 693 s on 16 vCPUs (Intel Xeon).", "r²SCAN relaxation in our DFT code (130 atoms): 176 s on 16 vCPUs (AMD EPYC).", "r²SCAN single point in our DFT code (130 atoms): 1,094 s on 16 vCPUs (Intel Xeon)."]}